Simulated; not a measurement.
{"formula": "Cs2MoO4", "space_group": "Pnma", "property": "elastic stiffness", "method": {"name": "r²SCAN, from the stresses under strains of about 1% with the atoms relaxed, at 0 K", "program": "dft", "known_error": "In our tests of r²SCAN on semiconductors and insulators without moments, the bulk modulus was typically 6% from the measured one (167 crystals), and the shear modulus 4%, mostly too high (57)."}, "notes": ["The constants are the independent ones, in Voigt's notation, with x along a and y in the plane of a and b.", "The first three moduli are a polycrystal's, as Hill's means of Reuss's and Voigt's bounds, and they give the sound speeds and the Debye temperature. The hydrostatic bulk modulus is a single crystal's, in the limit of zero pressure. The minimum conductivity is Cahill's estimate of what vibrations alone would carry in the same solid fully disordered, at high temperature, and isn't the crystal's.", "An elastically stable crystal can still have unstable vibrations.", "The remaining notes are on the crystal's structure and ground state.", "In a wide-gap oxide of Ti, V, Nb, Ta, Mo or W, the gap in r²SCAN is typically 0 to 15% below the measured edge of absorption, by our tests."], "values": {"bulk_modulus_GPa": 21.8, "shear_modulus_GPa": 7.9, "young_modulus_GPa": 21.2, "poisson_ratio": 0.34, "elastically_stable": true, "elastic_constants_GPa": {"C11": 43.3, "C12": 13.6, "C13": 14.7, "C22": 30.9, "C23": 15.8, "C33": 35.3, "C44": 2.9, "C55": 11.6, "C66": 8.8}, "density_g_per_cm3": 4.35, "hydrostatic_bulk_modulus_GPa": 21.7, "bulk_modulus_bounds_GPa": [21.7, 22.0], "shear_modulus_bounds_GPa": [6.8, 9.0], "universal_anisotropy_index": 1.6, "bulk_over_shear_modulus": 2.76, "young_moduli_along_x_y_z_GPa": [35.1, 22.5, 25.6], "linear_compressibilities_along_x_y_z_per_TPa": [12.0, 19.7, 14.5], "longitudinal_sound_speed_km_per_s": 2.73, "transverse_sound_speed_km_per_s": 1.35, "mean_sound_speed_km_per_s": 1.51, "debye_temperature_K": 158, "minimum_lattice_thermal_conductivity_W_per_m_K": 0.37}, "measured": ["Measured: density 4.36 g/cm³ (orthorhombic, ceramic, 298 K, theoretical density from X-ray lattice parameters, powder XRD).", "Measured: density 4.38 g/cm³ (orthorhombic, 298 K)."], "structure": {"cell": {"a": 8.543, "b": 6.539, "c": 11.626}, "sites": [["Cs", "4c", 0.0101, 0.25, 0.2058], ["Cs", "4c", 0.3299, 0.25, 0.9152], ["Mo", "4c", 0.2745, 0.25, 0.5785], ["O", "4c", 0.206, 0.25, 0.4344], ["O", "4c", 0.4811, 0.25, 0.5811], ["O", "8d", 0.2028, 0.0281, 0.6482]], "relaxed_in": "r²SCAN", "starting_structure": "a calculated one from the Materials Project"}, "ground_state": {"method": "r²SCAN", "program": "dft", "energy_above_hull_meV_per_atom": 0, "magnetic_order": "none"}, "run_times": {"this_property": ["r²SCAN relaxation in a fixed cell for the elastic constants, 7 runs (28 atoms, 36 k-points): from 20 s (3 steps) to 29 s (5 steps) on 16 vCPUs (AMD EPYC), summing to 2.9 min."]}}